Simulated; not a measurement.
{"formula": "YPt3", "space_group": "Pm-3m", "property": "plasma frequency and Fermi velocity", "method": {"name": "r²SCAN", "program": "The DFT code and BoltzTraP2 26.3.1", "known_error": "In our tests on 28 metals, its plasma frequencies missed the measured ones by 13% in the median and were mostly too high, most of all in the magnets Fe and FeSn, at 1.7 and 2.6 times the measured."}, "notes": ["BoltzTraP2 interpolated the bands from 1785 irreducible k-points. The sums over the Fermi surface are at 300 K, without spin–orbit coupling. The plasma frequency is Drude's, unscreened. All electrons are taken to have one mean free path λ, which isn't calculated. Correlations that make electrons heavier are left out."], "structure": {"cell": {"a": 4.096}, "sites": [["Y", "1a", 0, 0, 0], ["Pt", "3c", 0, 0.5, 0.5]], "relaxed_in": "r²SCAN", "starting_structure": "a measured one from the Crystallography Open Database"}, "values": {"plasma_frequency_eV": 5.0, "rms_fermi_velocity_1e5_m_per_s": 4.75, "resistivity_times_mean_free_path_1e-16_ohm_m2": 10.9}, "ground_state": {"method": "r²SCAN", "program": "dft", "energy_above_hull_meV_per_atom": 0, "magnetic_order": "none"}, "run_times": {"this_property": ["r²SCAN single point with band energies, 8 runs (4 atoms, 686 k-points): from 3 s (bands at 56 k-points) to 18 s (bands at 728 k-points) on 4 vCPUs, summing to 72 s.", "r²SCAN single point with band energies (4 atoms, 686 k-points, bands at 1,785 k-points): 8 s on 16 vCPUs (AMD EPYC).", "BoltzTraP2, band interpolation and Boltzmann transport, 5 runs (4 atoms, 5 bands): from 8 s (56 irreducible k-points) to 46 s (1,785 irreducible k-points) on 4 vCPUs (Intel Xeon), summing to 89 s.", "Together these used 13 vCPU-minutes."]}}